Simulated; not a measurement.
{"formula": "Ni5(SeO3)4Br2", "space_group": "P-1", "property": "phonon spectrum", "method": {"name": "harmonic phonons by finite displacements in r²SCAN+U", "program": "The DFT code for the forces and phonopy 4.13 for the interpolation, with our own scripts for the force constants and sums", "known_error": "In our tests of r²SCAN on magnetic insulators, mostly with a U, the highest optical frequency at Γ, without any longitudinal shift, was typically 1% from the measured one and at worst 35% (17 crystals), and the entropy, which lacks the spins' part, up to 22% too low (4)."}, "notes": ["The force constants are from frozen waves at 8 distinct wavevectors, on a superlattice that is at least 12 Å across.", "The LO–TO splitting is from Born charges and ε∞ found by perturbation theory with PBEsol+U, on the crystal as relaxed in PBEsol+U, with a U of 6.2 eV on Ni, so the longitudinal modes and the highest frequency are less sure than the rest.", "The sums over the modes are given whether or not the crystal survives to each temperature, and leave out anharmonicity, thermal expansion and the spins' part.", "An instability between the calculated wavevectors could be missed, as could a weak one to a uniform strain.", "The Debye temperature is that of a Debye spectrum with the same mean frequency, and can lie far from the usual one, which rests on the sound waves.", "The dispersion's lines are in the reciprocal axes of the conventional cell, and run from Γ up to the wave that doubles the primitive cell. A point with * is interpolated, which is least sure for the lowest branches, and can make a real mode imaginary. At ζ = 0 the longitudinal modes have their shift for that direction.", "Wavevectors q are in the reciprocal axes of the conventional cell.", "The remaining notes are on the crystal's structure and ground state.", "In our tests on oxides of divalent Mn or Ni, the gap in r²SCAN with a U was mostly too narrow, by up to 1.8 eV.", "r²SCAN+U can choose the wrong magnetic order, or give one to a crystal that really has none."], "caution": "Some of these results are doubtful; see the notes after them.", "values": {"has_imaginary_modes": false, "highest_frequency_cm-1": 841, "optical_frequencies_at_gamma_cm-1": [70, 72, 72, 82, 95, 105, 106, 123, 125, 127, 134, 139, 141, 142, 152, 158, 161, 163, 164, 172, 179, 181, 196, 203, 214, 215, 225, 236, 245, 246, 248, 254, 258, 270, 279, 294, 298, 303, 320, 342, 342, 371, 405, 414, 435, 449, 465, 487, 489, 510, 514, 527, 537, 538, 674, 682, 701, 719, 726, 745, 751, 761, 798, 812, 824, 837], "frequencies_at_zone_boundary_cm-1": {"q = (0, 0, 1/2)": [33, 50, 55, 64, 65, 76, 90, 92, 103, 114, 114, 117, 130, 132, 133, 136, 145, 149, 160, 163, 166, 172, 176, 177, 190, 193, 196, 200, 220, 228, 233, 236, 245, 247, 256, 266, 276, 281, 296, 300, 303, 318, 344, 358, 372, 395, 423, 436, 450, 467, 484, 492, 501, 527, 531, 541, 542, 674, 686, 708, 727, 738, 740, 755, 767, 804, 815, 827, 838], "q = (0, 1/2, 0)": [34, 51, 61, 64, 77, 79, 79, 87, 91, 111, 115, 121, 127, 132, 133, 140, 144, 148, 150, 165, 169, 173, 174, 184, 193, 198, 207, 209, 209, 222, 227, 235, 246, 248, 255, 275, 275, 288, 294, 298, 301, 328, 333, 360, 364, 400, 415, 439, 446, 469, 485, 505, 506, 511, 529, 536, 541, 678, 695, 701, 718, 735, 740, 758, 787, 797, 811, 827, 838], "q = (0, 1/2, 1/2)": [39, 54, 66, 66, 71, 78, 83, 90, 93, 111, 113, 114, 126, 128, 136, 141, 146, 148, 151, 162, 164, 169, 175, 184, 186, 198, 201, 213, 221, 222, 233, 236, 254, 255, 260, 261, 266, 285, 298, 299, 300, 323, 336, 354, 365, 399, 421, 440, 445, 467, 484, 497, 503, 529, 531, 535, 542, 680, 694, 702, 721, 735, 743, 760, 764, 807, 815, 822, 837], "q = (1/2, 0, 1/2)": [40, 61, 62, 70, 76, 83, 87, 102, 103, 116, 116, 119, 130, 135, 136, 144, 150, 156, 157, 162, 173, 174, 176, 198, 198, 200, 210, 212, 222, 225, 229, 236, 242, 244, 249, 254, 262, 274, 279, 297, 300, 316, 327, 356, 366, 414, 423, 431, 461, 484, 487, 491, 494, 530, 533, 539, 543, 675, 691, 692, 709, 735, 753, 779, 788, 804, 812, 825, 839], "q = (1/2, 1/2, 1/2)": [43, 56, 62, 70, 73, 82, 94, 104, 105, 114, 116, 125, 129, 131, 139, 139, 148, 154, 157, 162, 164, 177, 180, 192, 200, 200, 206, 212, 219, 228, 236, 240, 243, 245, 252, 258, 268, 270, 280, 288, 292, 320, 328, 350, 369, 416, 425, 433, 460, 475, 489, 492, 494, 528, 535, 537, 546, 679, 679, 697, 712, 733, 758, 766, 796, 806, 819, 822, 833], "q = (1/2, 0, 0)": [53, 60, 66, 68, 69, 76, 87, 91, 116, 117, 120, 127, 131, 134, 134, 137, 143, 154, 156, 163, 170, 173, 180, 180, 195, 207, 210, 218, 225, 228, 229, 244, 245, 248, 252, 257, 261, 274, 282, 283, 295, 316, 324, 358, 366, 418, 429, 433, 445, 480, 492, 492, 505, 519, 521, 542, 544, 674, 698, 701, 702, 736, 746, 795, 799, 807, 815, 820, 831], "q = (1/2, 1/2, 0)": [63, 64, 67, 71, 79, 81, 87, 104, 105, 113, 115, 122, 124, 130, 138, 140, 141, 151, 159, 162, 170, 174, 186, 192, 194, 208, 209, 214, 218, 233, 237, 239, 242, 243, 252, 256, 263, 268, 281, 287, 288, 315, 338, 349, 360, 417, 428, 439, 445, 478, 488, 492, 505, 522, 524, 539, 547, 676, 686, 703, 716, 719, 754, 769, 799, 814, 818, 820, 835]}, "dispersion_cm-1": {"(ζ, 0, 0)": {"ζ = 0": [0, 0, 0, 70, 72, 74, 84, 95, 105, 106, 123, 125, 127, 134, 139, 141, 142, 152, 158, 161, 163, 165, 172, 179, 181, 196, 203, 214, 216, 229, 237, 245, 246, 248, 254, 258, 279, 279, 294, 298, 303, 324, 342, 342, 371, 405, 430, 435, 449, 465, 489, 494, 510, 514, 527, 537, 538, 682, 691, 712, 726, 745, 750, 761, 785, 799, 812, 824, 837], "ζ = 1/4*": [31, 36, 61, 71, 72, 83, 86, 93, 103, 110, 120, 127, 130, 134, 136, 142, 147, 151, 155, 161, 163, 168, 174, 179, 189, 200, 202, 218, 222, 228, 233, 243, 246, 250, 256, 260, 274, 279, 284, 290, 298, 320, 330, 352, 369, 413, 426, 433, 448, 474, 491, 494, 507, 515, 525, 540, 541, 679, 692, 707, 712, 740, 746, 785, 791, 801, 812, 823, 836], "ζ = 1/2": [53, 60, 66, 68, 69, 76, 87, 91, 116, 117, 120, 127, 131, 134, 134, 137, 143, 154, 156, 163, 170, 173, 180, 180, 195, 207, 210, 218, 225, 228, 229, 244, 245, 248, 252, 257, 261, 274, 282, 283, 295, 316, 324, 358, 366, 418, 429, 433, 445, 480, 492, 492, 505, 519, 521, 542, 544, 674, 698, 701, 702, 736, 746, 795, 799, 807, 815, 820, 831]}, "(0, ζ, 0)": {"ζ = 0": [0, 0, 0, 70, 72, 72, 83, 95, 105, 106, 123, 125, 131, 134, 140, 142, 142, 152, 158, 161, 163, 164, 172, 179, 182, 198, 203, 214, 216, 229, 236, 245, 246, 248, 258, 259, 273, 285, 294, 298, 303, 324, 342, 346, 371, 405, 414, 435, 449, 465, 489, 497, 510, 514, 527, 537, 542, 682, 685, 710, 723, 726, 745, 761, 780, 798, 812, 828, 837], "ζ = 1/4*": [22, 31, 50, 67, 69, 76, 83, 88, 103, 113, 113, 120, 128, 129, 138, 142, 147, 151, 153, 164, 166, 169, 174, 183, 186, 195, 206, 210, 216, 224, 232, 239, 246, 250, 255, 269, 274, 287, 294, 299, 302, 325, 337, 353, 369, 402, 415, 437, 448, 467, 486, 501, 509, 513, 528, 537, 542, 680, 690, 707, 719, 732, 743, 759, 785, 797, 812, 828, 838], "ζ = 1/2": [34, 51, 61, 64, 77, 79, 79, 87, 91, 111, 115, 121, 127, 132, 133, 140, 144, 148, 150, 165, 169, 173, 174, 184, 193, 198, 207, 209, 209, 222, 227, 235, 246, 248, 255, 275, 275, 288, 294, 298, 301, 328, 333, 360, 364, 400, 415, 439, 446, 469, 485, 505, 506, 511, 529, 536, 541, 678, 695, 701, 718, 735, 740, 758, 787, 797, 811, 827, 838]}, "(0, 0, ζ)": {"ζ = 0": [0, 0, 0, 70, 72, 72, 91, 105, 105, 106, 123, 125, 130, 134, 140, 141, 142, 152, 158, 162, 163, 164, 172, 179, 182, 200, 203, 214, 216, 227, 238, 245, 246, 248, 255, 258, 272, 279, 294, 298, 303, 321, 342, 354, 371, 405, 414, 435, 449, 465, 488, 489, 510, 514, 536, 537, 545, 674, 682, 713, 726, 735, 745, 755, 761, 804, 812, 831, 837], "ζ = 1/4*": [24, 29, 44, 66, 71, 72, 86, 96, 106, 115, 117, 121, 131, 133, 133, 139, 144, 151, 158, 163, 165, 171, 173, 177, 185, 196, 202, 208, 218, 227, 235, 239, 245, 248, 255, 266, 273, 280, 295, 299, 303, 319, 343, 355, 372, 399, 420, 435, 449, 466, 486, 491, 504, 522, 533, 540, 544, 674, 684, 710, 727, 735, 744, 755, 764, 804, 813, 829, 838], "ζ = 1/2": [33, 50, 55, 64, 65, 76, 90, 92, 103, 114, 114, 117, 130, 132, 133, 136, 145, 149, 160, 163, 166, 172, 176, 177, 190, 193, 196, 200, 220, 228, 233, 236, 245, 247, 256, 266, 276, 281, 296, 300, 303, 318, 344, 358, 372, 395, 423, 436, 450, 467, 484, 492, 501, 527, 531, 541, 542, 674, 686, 708, 727, 738, 740, 755, 767, 804, 815, 827, 838]}}, "density_of_states": {"bin_width_cm-1": 50, "percent_of_modes": [2, 10, 14, 12, 11, 10, 4, 3, 5, 5, 7, 0, 0, 3, 5, 3, 6]}, "mean_frequency_cm-1": 338, "mean_frequency_by_element_cm-1": {"Ni": 201, "Se": 263, "Br": 93, "O": 461}, "debye_temperature_of_the_mean_frequency_K": 648, "widest_gap_cm-1": 126, "branch_groups": [{"branches": 41, "range_cm-1": [0, 304], "kinetic_energy_percent": {"Ni": 34, "O": 29, "Se": 23, "Br": 15}}, {"branches": 4, "range_cm-1": [315, 372], "kinetic_energy_percent": {"O": 81}}, {"branches": 12, "range_cm-1": [395, 547], "kinetic_energy_percent": {"O": 89}}, {"branches": 12, "range_cm-1": [673, 841], "kinetic_energy_percent": {"O": 86, "Se": 14}}], "zero_point_energy_meV_per_atom": 62.8, "vibrational_free_energy_meV_per_atom": {"50 K": 62, "100 K": 60, "200 K": 48, "298 K": 29, "600 K": -68, "1000 K": -252}, "vibrational_entropy_J_per_K_mol_atoms": {"50 K": 2.1, "100 K": 6.7, "200 K": 15.7, "298 K": 22.8, "600 K": 37.8, "1000 K": 50.0}, "isochoric_heat_capacity_J_per_K_mol_atoms": {"50 K": 4.1, "100 K": 9.7, "200 K": 16.1, "298 K": 19.4, "600 K": 23.1, "1000 K": 24.2}, "isochoric_specific_heat_at_298_K_J_per_g_K": 0.465, "mean_on_site_force_constant_N_per_m": {"Ni": 168, "Se": 541, "Br": 49, "O": 248}, "rms_displacement_along_one_axis_at_298_K_Å": {"Ni": 0.089, "Se": 0.082, "Br": 0.128, "O": 0.098}, "rms_displacement_along_one_axis_at_0_K_Å": {"Ni": 0.043, "Se": 0.037, "Br": 0.051, "O": 0.058}, "rms_displacement_by_axis_at_298_K_Å": {"Ni": {"a": 0.076, "b": 0.088, "c": 0.098}, "Se": {"a": 0.074, "b": 0.084, "c": 0.086}, "Br": {"a": 0.144, "b": 0.101, "c": 0.14}, "O": {"a": 0.085, "b": 0.097, "c": 0.106}}}, "structure": {"cell": {"a": 6.451, "b": 7.652, "c": 7.696, "alpha": 68.07, "beta": 74.02, "gamma": 81.64}, "sites": [["Ni", "1a", 0, 0, 0], ["Ni", "2i", 0.1314, 0.6913, 0.4173], ["Ni", "2i", 0.3232, 0.8748, 0.6474], ["Se", "2i", 0.206, 0.1652, 0.23], ["Se", "2i", 0.3401, 0.3058, 0.6888], ["Br", "2i", 0.2014, 0.6649, 0.0228], ["O", "2i", 0.0413, 0.7991, 0.63], ["O", "2i", 0.1633, 0.4049, 0.5438], ["O", "2i", 0.1598, 0.9596, 0.2097], ["O", "2i", 0.2657, 0.0775, 0.7826], ["O", "2i", 0.3595, 0.0934, 0.3934], ["O", "2i", 0.4223, 0.7006, 0.4773]], "relaxed_in": "r²SCAN+U (U = 2.4 eV on Ni)", "starting_structure": "a measured one from the Crystallography Open Database"}, "ground_state": {"method": "r²SCAN+U", "program": "dft", "energy_above_hull_meV_per_atom": 0, "magnetic_order": "antiferromagnetic"}, "notes_on_the_results": {"notes": ["Those differ slightly, which adds to the error of any difference between the runs, and can by itself fail a check.", "The optical frequencies at Γ are without the shift of the longitudinal modes, which takes none above the highest.", "The zone's boundary is listed only where a wave doubles the cell. The softest mode there has 33% of its kinetic energy on Se, 23% on Ni, 22% on Br and 22% on O.", "The forces are those of its calculated antiferromagnetic order at 0 K."]}, "run_times": {"this_property": ["r²SCAN+U single point, 325 runs (spin-polarised): from 27 s (46 atoms, 32 k-points) to 5.0 min (92 atoms, 16 k-points) on 16 vCPUs, summing to 10 h.", "PBEsol+U single point, 3 runs (46 atoms, spin-polarised): from 8 s (18 k-points) to 29 s (72 k-points) on 16 vCPUs, summing to 61 s.", "PBEsol+U search for the lowest filling of the orbitals (46 atoms, 6 k-points, spin-polarised, light settings): 3.0 min on 16 vCPUs (Intel Xeon).", "PBEsol+U single point, 2 runs (46 atoms, 18 k-points, spin-polarised): 88 s to 5.5 min each on 16 vCPUs (AMD EPYC).", "PBEsol+U relaxation (46 atoms, 18 k-points, spin-polarised, 6 steps): 20 s on 16 vCPUs (AMD EPYC).", "PBEsol+U single point with band energies, 3 runs (46 atoms, 72 k-points, spin-polarised): from 47 s (bands at 15 k-points) to 88 s (bands at 77 k-points) on 16 vCPUs, summing to 3.6 min.", "PBEsol+U DFPT permittivity and Born charges with their ground state (46 atoms, 18 k-points, further k-points of its own for the field's response, spin-polarised): 2.1 min on 16 vCPUs (AMD EPYC).", "phonopy, phonon spectrum and thermal properties from given force constants (23 atoms): 10 s on 4 vCPUs (AMD EPYC).", "phonopy, phonon density of states from given force constants (23 atoms): 4 s on 4 vCPUs (AMD EPYC).", "phonopy, phonon dispersion from given force constants (23 atoms): 2 s on 4 vCPUs (AMD EPYC).", "Together these used 171 vCPU-hours."]}}